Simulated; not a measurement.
{"formula": "CsTl2NbO4", "space_group": "Pmn2_1", "property": "orbital make-up of the electronic states", "method": {"name": "r²SCAN+rVV10, with Löwdin's projections of the states", "program": "our DFT code", "known_error": "In our tests on 61 crystals, our DFT code and VASP agreed within 0.05 eV on a centre and 1 point on a share nine times in ten, but another choice of orbitals often changes a share by 10 to 60% of itself, and typically moves a centre by 0.1 eV, or by 0.3 for an early metal's d and 0.7 for a metal's p."}, "notes": ["Our DFT code projects the states on free atoms' orbitals, made orthogonal by Löwdin's method, and our own script averages over energy, so counts and shares are approximate.", "A shell's centre is the mean energy of the middle 80% of its filled states, over all its element's atoms, and its marks are the means around their 10% and 90% points. Its count includes its share of the bonds, so a formally empty shell has one too.", "What a shell has below the lowest energy that is counted, as in the 2s bands of N, O and F, is left out, so its count can be short.", "Energies are from the valence-band top, and states are counted down to −12 eV, or −17 for Cs 5p and Tl 6s. A shell may have gaps between its marks, so its centre is a mean and needn't be a level. Weight in a distant band can pull a mark far out, and the centre too.", "The shares of the highest filled and the lowest empty state are means over any states that are degenerate with them. Those within 0.3 eV can differ, since a flatter band nearby can outweigh that state.", "The rest of the states lies in shells that aren't named, such as most elements' outer s, or in no orbital, as between the atoms. Most metals' empty p shells aren't projected on, so their neighbours' counts and shares take in part of that weight.", "The empty d shell of Cs isn't projected on, so the other atoms' shares take in part of that weight.", "These states are calculated without spin–orbit coupling, which would split Cs 5p and Tl 6p.", "The remaining notes are on the crystal's structure and ground state.", "The gap in r²SCAN+rVV10 is typically 20 to 30% too narrow, by our tests."], "values": {"filled_shells": {"Cs 5p": {"electrons_per_atom": 5.9, "centre_eV": -7.92, "lower_mark_eV": -8.0, "upper_mark_eV": -7.3}, "Tl 6s": {"electrons_per_atom": 1.7, "centre_eV": -3.82, "lower_mark_eV": -5.9, "upper_mark_eV": -0.7}, "Tl 6p": {"electrons_per_atom": 0.7, "centre_eV": -3.17, "lower_mark_eV": -6.6, "upper_mark_eV": -1.1}, "Nb 4d": {"electrons_per_atom": 2.7, "centre_eV": -3.82, "lower_mark_eV": -5.4, "upper_mark_eV": -2.7}, "O 2p": {"electrons_per_atom": 4.9, "centre_eV": -2.78, "lower_mark_eV": -4.7, "upper_mark_eV": -1.5}}, "shares_within_0.3_eV_of_the_valence_band_top_percent": {"O 2p": 51, "Tl 6s": 39, "Tl 6p": 7, "Nb 4d": 2, "the rest": 2}, "shares_within_0.3_eV_of_the_conduction_band_bottom_percent": {"Tl 6p": 62, "O 2p": 6, "Nb 4d": 3, "Tl 6s": 1, "the rest": 28}, "shares_of_the_highest_filled_state_percent": {"O 2p": 54, "Tl 6s": 39, "Tl 6p": 6, "the rest": 1}, "shares_of_the_lowest_empty_state_percent": {"Tl 6p": 64, "O 2p": 4, "Nb 4d": 1, "the rest": 30}}, "structure": {"cell": {"a": 8.175, "b": 7.998, "c": 5.716}, "sites": [["Cs", "2a", 0, 0.1031, 0], ["Tl", "4b", 0.2181, 0.3334, 0.4877], ["Nb", "2a", 0, 0.7438, 0.4563], ["O", "2a", 0, 0.719, 0.1297], ["O", "2a", 0, 0.9653, 0.5177], ["O", "4b", 0.1924, 0.6457, 0.5701]], "relaxed_in": "r²SCAN+rVV10", "starting_structure": "a calculated one from the Alexandria database"}, "ground_state": {"method": "r²SCAN+rVV10", "program": "our DFT code", "energy_above_hull_meV_per_atom": 70, "magnetic_order": "none"}, "notes_on_the_results": {"notes": ["The highest energy at which Cs 5p holds most of the states is −7.81 eV, and the next band begins 1.85 eV above that."]}, "run_times": {"this_property": ["Our DFT code, r²SCAN+rVV10 single point with density of states (16 atoms, 60 k-points, 490-point k-mesh for the density of states): 39 s on 16 vCPUs (AMD EPYC)."]}}